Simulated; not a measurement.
{"formula": "Ac3Si2S8I", "space_group": "C2/c", "property": "point defect", "of": {"defect": "P on Si's site"}, "method": {"name": "HSE06 supercell at one k-point, with the atoms held where r²SCAN+rVV10 left them after a search in PBEsol, and corrected for its size", "program": "VASP 6.6.1, with our DFT code for the band gap and the permittivities, and pydefect 0.10.1 for the correction", "known_error": "Twenty donors' levels were 0.13 eV from measured ones on average, but the eight deeper than 0.1 eV were 0.3 off and the worst 1.2."}, "notes": ["Charges from +1 to −3 were calculated, in a supercell of 84 atoms whose images lie 11.1 Å apart. There, at one mean-value k-point, away from Γ, VASP relaxed 20 defect structures with PBEsol, and then, with r²SCAN+rVV10, the best at each charge that the defect held. A relaxation stops, often at its first step in the second functional, once it is predicted to gain under 4 meV more in the first or 8 meV in the second, and that gain is counted. One that runs out of steps may have up to 50 meV left. The size correction (after Kumagai and Oba) uses a static permittivity of 10.8 to 12.1 by axis.", "Only the nearest neighbours are listed, so longer bonds may be left out.", "The remaining notes are on the crystal's structure and ground state.", "The gap in r²SCAN+rVV10 is typically 20 to 30% too narrow, by our tests."], "caution": "Some of these results are doubtful; see the notes after them.", "structure": {"cell": {"a": 16.533, "b": 8.113, "c": 11.149, "beta": 98.15}, "sites": [["Ac", "4e", 0, 0.0891, 0.25], ["Ac", "8f", 0.1953, 0.3831, 0.6782], ["Si", "8f", 0.1599, 0.0374, 0.0304], ["S", "8f", 0.0702, 0.1467, 0.5416], ["S", "8f", 0.1457, 0.2379, 0.1461], ["S", "8f", 0.1515, 0.1042, 0.8459], ["S", "8f", 0.2223, 0.4313, 0.4146], ["I", "4e", 0, 0.5155, 0.25]], "relaxed_in": "r²SCAN+rVV10", "starting_structure": "a guess, made by putting other elements into another crystal's structure, and relaxing or resizing it with learned potentials"}, "values": {"host_band_gap_eV": 4.01, "stable_charges": [1, -1, -3], "transition_levels": [{"charges": "+1/-1", "above_valence_band_eV": 2.64, "below_conduction_band_eV": 1.37}, {"charges": "-1/-3", "above_valence_band_eV": 3.35, "below_conduction_band_eV": 0.66}]}, "ground_state": {"method": "r²SCAN+rVV10", "program": "our DFT code", "energy_above_hull_meV_per_atom": 0, "magnetic_order": "none"}, "notes_on_the_results": {"notes": ["VASP then ran HSE06 on five of the defect's structures and on the perfect cell, with the atoms held. Those are the states that were stable in r²SCAN or might become so, and the hybrid hasn't tested any other charge. The valence-band top is the perfect cell's highest level, moved by r²SCAN's step from its k-point to the true top, and the gap of 4.0 eV is HSE06's by our DFT code. These values leave out spin–orbit coupling, which narrows the ground state's gap by 0.08 eV.", "As the Fermi level rises through the gap, the defect's charge goes from +1 to −1, then −3. (+1/−1) lies 2.64 eV above the valence-band top and 1.37 eV below the conduction-band bottom. It takes more than one electron at once (negative U), and there the charge 0 lies 0.35 eV higher. (−1/−3) lies 3.35 eV above the valence-band top and 0.66 eV below the conduction-band bottom. It takes more than one electron at once (negative U), and there the charge −2 lies 0.15 eV higher.", "Counting from the valence-band top, the study from r²SCAN+rVV10's energies, in the same gap, has (+1/−1) at 2.60 eV; (−1/−3) at 3.35 eV.", "At a charge of +1, it has 4 S at 2.03 to 2.06 Å, where Si had 4 S at 2.11 to 2.14 Å. At a charge of −1, it has 3 S at 2.11 Å, where Si had 4 S at 2.11 to 2.14 Å (of which 1 S is now 3.14 Å away), and lies 0.4 Å off the site, and one S atom has moved 1.0 Å away from the defect's site. At a charge of −3, it has 2 S at 2.13 Å, where Si had 4 S at 2.11 to 2.14 Å (of which 2 S are now 3.03 Å away), and lies 0.7 Å off the site, and one S atom has moved 1.4 Å away from the defect's site.", "HSE06 often makes so wide a gap too narrow, by a few tenths of an eV or, in the widest, by over 2 eV, so levels may lie further from one edge or both than is given, and one just inside the true gap may be missed."]}, "run_times": {"this_property": ["Our DFT code, r²SCAN single point (28 atoms, 18 k-points): 1.7 min on 4 vCPUs (Intel Xeon).", "Our DFT code, r²SCAN single point (28 atoms, 64 k-points): 20 s on 16 vCPUs (AMD EPYC).", "Our DFT code, r²SCAN single point with band energies, 4 runs (28 atoms): from 19 s (18 k-points, bands at 24 k-points) to 1.9 min (18 k-points, bands at 50 k-points) on 16 vCPUs, summing to 3.4 min.", "Our DFT code, HSE06 single point with band energies (28 atoms, 9 k-points, bands at 1 k-point): 5.7 min on 32 vCPUs (Intel Xeon).", "Our DFT code, r²SCAN DFPT Γ-point phonons, permittivity and Born charges with their ground state (28 atoms, 18 k-points, 144-point k-mesh for the field's response in a reduced basis): 85 min on 16 vCPUs (Intel Xeon).", "pydefect, finite-size charge corrections, 25 runs: 2 to 5 s each on 4 vCPUs, summing to 75 s.", "Its runs, timed or not, include those on the perfect crystal, and the semilocal search for the defect's structures."]}}